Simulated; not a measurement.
{"formula": "LaYNiCu", "space_group": "F-43m", "property": "orbital make-up of the electronic states", "method": {"name": "r²SCAN, with Löwdin's projections of the states", "program": "our DFT code", "known_error": "In our tests on 61 crystals, our DFT code and VASP agreed within 0.05 eV on a centre and 1 point on a share nine times in ten, but another choice of orbitals often changes a share by 10 to 60% of itself, and typically moves a centre by 0.1 eV, or by 0.3 for an early metal's d and 0.7 for a metal's p."}, "notes": ["Our DFT code projects the states on free atoms' orbitals, made orthogonal by Löwdin's method, and our own script averages over energy, so counts and shares are approximate.", "A shell's centre is the mean energy of the middle 80% of its filled states, over all its element's atoms, and its marks are the means around their 10% and 90% points. Its count includes its share of the bonds, so a formally empty shell has one too.", "Energies are from the Fermi level, and states are counted down to −12 eV, or −17 for La 5d and Y 4d. A shell may have gaps between its marks, so its centre is a mean and needn't be a level. Weight in a distant band can pull a mark far out, and the centre too.", "Densities of states are of both spins, and are converged to about 5%, except beside narrow peaks and in dips. Those at the Fermi level are averaged over about 0.1 eV, so beside a steep edge they take in its tail.", "The rest of the states lies in shells that aren't named, such as most elements' outer s, or in no orbital, as between the atoms. Most metals' empty p shells aren't projected on, so their neighbours' counts and shares take in part of that weight.", "The d shells of La and Y are wide enough to take in part of the neighbours' states, so their weight in the filled states and at the Fermi level can be too high.", "The f shell of La is empty in the free atom, so its count is mixed in from other states, and its weight in the filled states and at the Fermi level depends much on the projection."], "structure": {"cell": {"a": 7.015}, "sites": [["La", "4a", 0, 0, 0], ["Y", "4b", 0.5, 0.5, 0.5], ["Ni", "4c", 0.25, 0.25, 0.25], ["Cu", "4d", 0.75, 0.75, 0.75]], "relaxed_in": "r²SCAN", "starting_structure": "a calculated one from the Alexandria database"}, "values": {"filled_shells": {"La 5d": {"electrons_per_atom": 2.7, "centre_eV": -2.08, "lower_mark_eV": -3.8, "upper_mark_eV": -0.3}, "La 4f": {"electrons_per_atom": 0.2, "centre_eV": -1.58, "lower_mark_eV": -3.3, "upper_mark_eV": -0.2}, "Y 4d": {"electrons_per_atom": 2.1, "centre_eV": -2.11, "lower_mark_eV": -4.8, "upper_mark_eV": -0.3}, "Ni 3d": {"electrons_per_atom": 8.9, "centre_eV": -1.73, "lower_mark_eV": -2.2, "upper_mark_eV": -1.2}, "Cu 3d": {"electrons_per_atom": 9.7, "centre_eV": -3.22, "lower_mark_eV": -3.5, "upper_mark_eV": -2.6}}, "states_at_the_fermi_level_per_eV_per_atom": 0.77, "mean_states_per_eV_per_atom_in_ranges_from_the_fermi_level": {"−1.5 to 0 eV": 0.72, "−0.3 to 0 eV": 0.66, "0 to 0.3 eV": 0.71, "0 to 1.5 eV": 0.86}, "shares_at_the_fermi_level_percent": {"Y 4d": 27, "La 5d": 25, "Ni 3d": 17, "Cu 3d": 4, "La 4f": 4, "the rest": 24}, "states_at_the_fermi_level_per_eV_per_atom_of_its_element": {"La 5d": 0.76, "La 4f": 0.11, "Y 4d": 0.84, "Ni 3d": 0.51, "Cu 3d": 0.11}}, "ground_state": {"method": "r²SCAN", "program": "our DFT code", "energy_above_hull_meV_per_atom": 92, "magnetic_order": "none"}, "notes_on_the_results": {"notes": ["Within 1.5 eV of the Fermi level the density of states, per eV and atom and averaged over about 0.1 eV, is highest (1.78) at the lower end of that range. Within 1.5 eV of the Fermi level it is lowest (0.24) at −1.15 eV."]}, "run_times": {"this_property": ["Our DFT code, r²SCAN single point with density of states (4 atoms, 9×9×9 k-mesh, 16×16×16 k-mesh for the density of states): 13 s on 4 vCPUs (AMD EPYC)."]}}